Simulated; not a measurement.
{"formula": "Ba3Al2Sn4", "space_group": "C2/m", "property": "Mössbauer parameters", "of": {"nucleus": "119Sn"}, "method": {"name": "r²SCAN", "program": "dft", "known_error": "In our tests its isomer shifts missed 27 measured ones by 0.12 mm/s on average, and its splittings were typically a quarter off, and too large for tin(II)."}, "notes": ["The parameters are for atoms at rest. Velocities are for the γ ray of 23.87 keV. The splitting has the sign of eQVzz, for the excited level's tabulated quadrupole moment Q of −132 mb (Stone, IAEA, INDC(NDS)-0833, 2021). A site's number counts its element's sites in the structure's order.", "The isomer shift is against CaSnO₃ or SnO₂, from the density at the nucleus by a straight line that is fitted to the measured shifts of 27 sites. How well it ranks similar crystals hasn't been tested.", "Spin–orbit coupling is left out, which can move the gradients at and beside Sn. In our tests it moved some heavy elements' by next to nothing, and Bi's in Bi₂Se₃ by over half."], "caution": "The crystal's structure or ground state is in some doubt; see the notes after the results.", "structure": {"cell": {"a": 13.704, "b": 4.664, "c": 9.714, "beta": 109.55}, "sites": [["Ba", "2a", 0, 0, 0], ["Ba", "4i", 0.3913, 0, 0.3208], ["Al", "4i", 0.2929, 0, 0.6541], ["Sn", "4i", 0.1143, 0, 0.3932], ["Sn", "4i", 0.2917, 0, 0.9439]], "relaxed_in": "r²SCAN", "starting_structure": "a calculated one from the Open Quantum Materials Database"}, "values": {"sites": {"Sn1": {"isomer_shift_mm_per_s": 1.93, "quadrupole_splitting_mm_per_s": 0.45, "Vzz_1e21_V_per_m2": -5.01, "asymmetry": 0.69, "Vzz_axis": "at 63° to its shortest bond (to Al)"}, "Sn2": {"isomer_shift_mm_per_s": 2.04, "quadrupole_splitting_mm_per_s": 1.57, "Vzz_1e21_V_per_m2": -18.6, "asymmetry": 0.36, "Vzz_axis": "at 60° to its shortest bond (to Al)"}}, "mean_isomer_shift_mm_per_s": 1.99}, "ground_state": {"method": "r²SCAN", "program": "dft", "energy_above_hull_meV_per_atom": 0, "magnetic_order": "none"}, "notes_on_the_results": {"notes": ["By Löwdin's projections, Sn1's valence shell holds 1.31 s and 3.00 p electrons, of which the p orbital along the axis of Vzz holds 1.07 electrons, and the two across it 0.97 each on average; Sn2's valence shell holds 1.35 s and 2.84 p electrons, of which the p orbital along the axis of Vzz holds 1.13 electrons, and the two across it 0.86 each on average. These counts move charge from anions to cations, so they compare only between sites with like neighbours, and to about 0.03 electron. In our tests such counts followed large changes of a gradient, but not always those of about 10%. In a few test crystals an s electron was worth about +3.6 mm/s of shift, and a p electron −0.4.", "The remaining notes are on the crystal's structure and ground state.", "The ground state's bands, in r²SCAN, touch or overlap only slightly, and that functional can close a real gap."]}, "run_times": {"this_property": ["r²SCAN single point with electric field gradients, 2 runs (9 atoms): 16 s (768 k-points) and 39 s (1,620 k-points) on 16 vCPUs (AMD EPYC).", "r²SCAN single point (9 atoms, 375 k-points): 16 s on 16 vCPUs (AMD EPYC).", "Together these used 19 vCPU-minutes."]}}